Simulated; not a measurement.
{"formula": "Ba4BiAs2", "space_group": "I-42d", "property": "relaxed structure and formation energy", "method": {"name": "r²SCAN+rVV10", "program": "our DFT code"}, "notes": ["A learned potential took the relaxation's first steps, and DFT finished it. No distortion of lower symmetry was looked for, except any that an order of spins or orbitals brings, so the crystal may be unstable against one.", "The values with spin–orbit coupling rest on a further run, with no atom moved. All the others leave it out. In our tests on six compounds, our DFT code and VASP differed by 0.01 eV per atom on average in the coupling's effect on the formation energy.", "The hull is built from a list of measured and predicted phases of these elements, in the same method. Most of those were relaxed by a learned potential and then loosely by DFT, which in a few left the potential's cell as it was.", "Without spin–orbit coupling, which lowers free atoms of Tl, Pb, Bi and Po, the cohesive energy is too high.", "The states at the Fermi level are averaged over about 0.1 eV.", "The formation energy is relative to bcc Ba, rhombohedral Bi and grey As.", "Our list of phases has no other structure of this formula, so none was compared."], "caution": "Some of these results are doubtful; see the notes after them.", "structure": {"cell": {"a": 10.161, "c": 10.115}, "sites": [["Ba", "16e", 0.0745, 0.1726, 0.3127], ["Bi", "4a", 0, 0, 0], ["As", "8d", 0.3735, 0.25, 0.125]], "relaxed_in": "r²SCAN+rVV10", "before_relaxation": {"source": "a calculated one from the Alexandria database", "space_group": "I-42d", "cell": {"a": 10.332, "c": 10.227}, "sites": [["Ba", "16e", 0.0711, 0.1748, 0.3149], ["Bi", "4a", 0, 0, 0], ["As", "8d", 0.3753, 0.25, 0.125]]}}, "values": {"formation_energy_eV_per_atom": -1.251, "energy_above_hull_meV_per_atom": 58, "cohesive_energy_eV_per_atom": 3.76, "band_gap_eV": 0.0, "states_at_fermi_level_per_eV_per_atom": 1.09, "unenhanced_sommerfeld_coefficient_mJ_per_K2_per_mol_of_atoms": 2.57, "density_g_per_cm3": 5.78, "volume_Å3_per_atom": 37.3, "magnetic_order": "none", "formation_energy_with_spin_orbit_eV_per_atom": -1.27, "band_gap_with_spin_orbit_eV": 0.0, "states_at_fermi_level_with_spin_orbit_per_eV_per_atom": 0.83, "dimensions_of_bonding": 3, "is_polar": false, "nearest_neighbours_Å": {"Ba–As": 3.3, "Ba–Bi": 3.47}, "neighbours": {"Ba": "4 As at 3.30 to 3.67 Å and 2 Bi at 3.47 and 3.70 Å [BaAs₄, with angles of 82 to 159°]", "Bi": "8 Ba (4 at 3.47 and 4 at 3.70 Å)", "As": "8 Ba at 3.30 to 3.67 Å"}, "shortest_distances_of_other_pairs_Å": {"Ba–Ba": 3.78}, "lowest_mixture_of_other_formulas": [{"formula": "Ba5As4", "space_group": "Cmce", "share_of_atoms": 0.514, "formation_energy_eV_per_atom": -1.375, "structure_is_by_analogy": true}, {"formula": "Ba3BiAs", "space_group": "Pnma", "share_of_atoms": 0.286, "formation_energy_eV_per_atom": -1.274, "structure_is_from": "our own calculations"}, {"formula": "Ba4Bi3", "space_group": "Pbam", "share_of_atoms": 0.2, "formation_energy_eV_per_atom": -1.189, "structure_is_by_analogy": true}], "energy_above_that_mixture_meV_per_atom": 58}, "notes_on_the_results": {"notes": ["Through its 4 As, Ba shares a face with 1 Ba, edges with 5 Ba, and corners with 15 Ba (Ba–As–Ba 68 to 164°). That count leaves out Bi.", "The Ba₄Bi₃ in the mixture lies 22 meV per atom below a measured form, which is in space group I-43d (COD 4344123).", "No lower state came from starting with parallel or opposed spins. The relaxation ended with a net 0.28 μB in its cell of 14 atoms, which counts as only a trace, so the final run had no spin.", "Spin–orbit coupling's change in the states at the Fermi level is so large that it may come from a sharp peak in the density of states, and is then unreliable."], "on_the_method": {"known_error": "On compounds with a large volume per atom in our tests, it missed measured formation enthalpies by 0.06 eV per atom and volumes by 1.7% on average. Its competing phases and elements may have used any of our builds. Put on one zero, their energies agreed within 0.13 meV per atom in nine of ten, but about one magnetic run in fifty ended in another state."}}, "run_times": {"relaxation_and_ground_state": ["The learned potential PET-MAD, first guess at the structure, which DFT may not use (14 atoms): 11 s on 4 vCPUs (AMD EPYC).", "Our DFT code, r²SCAN+rVV10 single point, 2 runs (14 atoms): 19 s (4×4×4 k-mesh, light settings) and 34 s (3×3×3 k-mesh, spin-polarised) on 4 vCPUs (AMD EPYC).", "Our DFT code, r²SCAN+rVV10 single point, 4 runs (spin-polarised, light settings): from 9 s (14 atoms, 4×4×4 k-mesh) to 31 s (28 atoms, 32 k-points) on 16 vCPUs (AMD EPYC), summing to 63 s.", "Our DFT code, r²SCAN+rVV10 relaxation, 3 runs (14 atoms): from 20 s (192 k-points, 2 steps) to 2.4 min (72 k-points, spin-polarised, 9 steps) on 16 vCPUs (AMD EPYC), summing to 5.0 min.", "Our DFT code, r²SCAN+rVV10 single point with band energies (14 atoms, 96 k-points, bands at 59 k-points): 22 s on 16 vCPUs (AMD EPYC).", "Our DFT code, r²SCAN+rVV10 single point with density of states (14 atoms, 32 k-points, 256-point k-mesh for the density of states): 13 s on 16 vCPUs (AMD EPYC).", "Our DFT code, r²SCAN+rVV10+SOC single point with density of states (14 atoms, 32 k-points, 256-point k-mesh for the density of states): 48 s on 16 vCPUs (AMD EPYC).", "Together these used 2.1 vCPU-hours."]}}